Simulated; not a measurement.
{"formula": "InSnMoO6", "space_group": "P4_2nm", "property": "lattice thermal conductivity", "of": {"temperature_K": 600}, "method": {"name": "the phonons' Boltzmann equation with three-phonon, four-phonon and isotope scattering but none by spins, and wave-like tunnelling between branches, on forces from r²SCAN+U", "program": "The DFT code, phono3py 4.13 and FourPhonon 1.3, with our own scripts for the force constants", "known_error": "In our test of r²SCAN near 300 K on 44 crystals that are bonded in three dimensions, it lay typically 13% above single crystals' measured values and 50% above polycrystals', and one in ten was off by a factor of 2. None of those was a metal or a magnet, or held hydrogen."}, "notes": ["The crystal is taken as perfectly ordered, and any mixing of its elements on one kind of site, as in a solid solution, would usually lower the conductivity, and greatly if their masses differ widely.", "The conductivity is a mean over directions, for the perfect lattice as it is at 0 K, whether or not that survives to this temperature.", "The force constants were fitted to the forces in 78 randomly displaced supercells, with Born charges found by perturbation theory with PBEsol+U, on the crystal as relaxed in that, with a U of 4.38 eV on Mo.", "The forces are those of the antiferromagnetic state that was calculated, at 0 K. Heat that the spins carry is left out, and so is their scattering of phonons. That scattering would lower the lattice's part, above all where the spins are disordered. In our test at 300 K, MnF₂, MnO and MnTe, and NiO and Fe₂O₃ with a U, came out at 0.7 to 1.4 times their measured conductivities, but Cr₂O₃ at 3.4 times.", "The strongest bonds set the cubic forces' share, which says little of a loosely held atom.", "The carriers' medians are weighted by the heat that each mode carries, and that of the free path needn't be the product of the other two. These medians follow whichever modes still carry the heat, so more scattering can raise them.", "Branches are counted from the lowest at each wavevector.", "The phonons' mesh has 405 wavevectors, and a listed mode's share of the heat is that of all its equivalent wavevectors together. The modes nearest Γ also stand for the longer waves that the mesh misses, so their shares, and those of the lowest frequencies, depend on the mesh.", "Tunnelling between branches is in the conductivity, and is left out of the shares of the heat and of the medians.", "The heat capacity and the diffusivity too are the vibrations' alone.", "Wavevectors q are in the reciprocal axes of the conventional cell.", "The values leave out spin–orbit coupling.", "The remaining notes are on the crystal's structure and ground state.", "The gap in r²SCAN+U may be too narrow, but a U on Mo or W can also open a gap in a crystal that is really a metal.", "r²SCAN+U can choose the wrong magnetic order, or give one to a crystal that really has none.", "A U can give moments to a compound with one d electron that really has none, as it does the metal SrVO₃, and VO₂, whose ions really pair."], "structure": {"cell": {"a": 4.729, "c": 9.691}, "sites": [["In", "2a", 0, 0, 0], ["Sn", "2a", 0, 0, 0.3337], ["Mo", "2a", 0, 0, 0.666], ["O", "4c", 0.1852, 0.1852, 0.5061], ["O", "4c", 0.1961, 0.1961, 0.8237], ["O", "4c", 0.2116, 0.2116, 0.1742]], "relaxed_in": "r²SCAN+U (U = 2.7 eV on Mo)", "starting_structure": "a calculated one from the Alexandria database"}, "values": {"conductivity_W_per_m_K": 7.6, "conductivity_by_axis_W_per_m_K": {"a": 7.4, "b": 7.4, "c": 8.2}, "isotopically_pure_conductivity_W_per_m_K": 7.7, "conductivity_in_100_nm_grains_W_per_m_K": 5.5, "conductivity_by_axis_within_one_100_nm_grain_W_per_m_K": {"a": 5.4, "b": 5.4, "c": 5.7}, "frequency_below_which_heat_is_carried_in_100_nm_grains_cm-1": {"50%": 96, "90%": 226}, "percent_of_heat_by_the_lowest_three_branches_in_100_nm_grains": 55, "lattice_thermal_diffusivity_mm2_per_s": 2.4, "isochoric_heat_capacity_MJ_per_m3_K": 3.17, "heat_carriers": {"median_free_path_nm": 23, "median_speed_km_per_s": 3.6, "median_lifetime_ps": 5.8, "percent_of_heat_capacity_that_carries_half_the_heat": 0.95}, "frequency_below_which_heat_is_carried_cm-1": {"50%": 75, "90%": 202}, "percent_of_heat_by_frequency_cm-1": {"0 to 50": 25, "50 to 100": 40, "100 to 150": 18, "150 to 200": 7, "200 to 250": 5, "250 to 300": 2, "over 300": 4}, "percent_of_heat_by_branch": {"1": 26, "2": 19, "3": 21, "4": 4, "5": 4, "6": 2, "7 to 54": 24}, "modes_that_carry_the_most_heat": [{"branch": 3, "at": "q = (1/9, 0, 1/5)", "equivalent_wavevectors": 8, "frequency_cm-1": 74, "speed_km_per_s": 7.0, "lifetime_ps": 13, "percent_of_heat": 5.3}, {"branch": 3, "at": "q = (1/9, 0, 0)", "equivalent_wavevectors": 4, "frequency_cm-1": 50, "speed_km_per_s": 6.2, "lifetime_ps": 24, "percent_of_heat": 4.9}, {"branch": 1, "at": "q = (1/9, 0, 0)", "equivalent_wavevectors": 4, "frequency_cm-1": 29, "speed_km_per_s": 3.6, "lifetime_ps": 60, "percent_of_heat": 4.2}, {"branch": 3, "at": "q = (0, 0, 1/5)", "equivalent_wavevectors": 2, "frequency_cm-1": 54, "speed_km_per_s": 7.8, "lifetime_ps": 28, "percent_of_heat": 3.7}, {"branch": 1, "at": "q = (1/9, 0, 1/5)", "equivalent_wavevectors": 8, "frequency_cm-1": 37, "speed_km_per_s": 3.5, "lifetime_ps": 36, "percent_of_heat": 3.7}, {"branch": 2, "at": "q = (1/9, 0, 1/5)", "equivalent_wavevectors": 8, "frequency_cm-1": 48, "speed_km_per_s": 4.6, "lifetime_ps": 12, "percent_of_heat": 2.2}, {"branch": 2, "at": "q = (1/9, 0, 0)", "equivalent_wavevectors": 4, "frequency_cm-1": 42, "speed_km_per_s": 5.2, "lifetime_ps": 14, "percent_of_heat": 2.0}, {"branch": 1, "at": "q = (2/9, 1/9, 0)", "equivalent_wavevectors": 8, "frequency_cm-1": 58, "speed_km_per_s": 5.7, "lifetime_ps": 9.1, "percent_of_heat": 2.0}], "heat_capacity_weighted_anharmonic_linewidth_percent_of_frequency": 3.3, "cubic_forces_at_classical_thermal_displacements_percent_of_harmonic": 20, "four_phonon_percent_of_heat_carrying_phonons_scattering": 8, "tunnelling_percent_of_conductivity": 9}, "ground_state": {"method": "r²SCAN+U", "program": "dft", "energy_above_hull_meV_per_atom": 18, "magnetic_order": "antiferromagnetic"}, "notes_on_the_results": {"notes": ["The conductivity would be 8% higher without four-phonon scattering, and unchanged in the relaxation-time approximation.", "Our own correction for the longest sound waves, which phono3py's mesh samples poorly, gives 13% of the conductivity.", "The grains' walls are taken to scatter every phonon. The conductivity in grains includes 0.69 W/(m K) of tunnelling, which was calculated again with the walls' scattering added to the modes' widths. The values by axis within one grain include tunnelling.", "Tunnelling isn't calculated again for the mean values without four-phonon scattering and with one isotope of each element, but is held at 0.69 W/(m K).", "By the fitted force constants, the lowest optical mode at Γ is 98 cm⁻¹, moving the atoms mostly perpendicular to c, with 70% of its kinetic energy on In and 23% on Sn; and the lowest mode of the waves that double the cell, at Z, is 57 cm⁻¹, moving the atoms mostly perpendicular to c, with 39% of its kinetic energy on In, 27% on Sn, 20% on Mo and 13% on O. A mode can be low because its atoms are heavy, so these shares needn't show which atom is held most loosely.", "A separate calculation of its harmonic spectrum, by frozen waves, found no imaginary mode at its own wavevectors."]}, "run_times": {"this_property": ["Drawing of randomly displaced supercells: 2 s on 4 vCPUs (Intel Xeon).", "r²SCAN+U single point, 82 runs (spin-polarised): from 19 s (54 atoms, 12 k-points) to 3.0 min (90 atoms, 3×3×3 k-mesh) on 16 vCPUs, summing to 58 min.", "PBEsol+U single point, 5 runs (18 atoms, spin-polarised): from 10 s (32 k-points, light settings) to 41 s (192 k-points) on 4 vCPUs (AMD EPYC), summing to 1.7 min.", "PBEsol+U search for the lowest filling of the orbitals, 2 runs (18 atoms, 18 k-points, spin-polarised, light settings): 12 to 67 s each on 4 vCPUs (AMD EPYC).", "PBEsol+U relaxation (18 atoms, 75 k-points, spin-polarised, 5 steps): 13 s on 16 vCPUs (AMD EPYC).", "PBEsol+U single point with band energies, 3 runs (18 atoms, 192 k-points, spin-polarised): from 18 s (bands at 20 k-points) to 22 s (bands at 41 k-points) on 16 vCPUs (AMD EPYC), summing to 62 s.", "PBEsol+U DFPT permittivity and Born charges with their ground state (18 atoms, 64 k-points, further k-points of its own for the field's response, spin-polarised): 51 s on 16 vCPUs (Intel Xeon).", "phono3py and FourPhonon, phonon Boltzmann transport with three-phonon scattering and randomly sampled four-phonon processes, after a fit of force constants to given forces (18 atoms, 405 three-phonon q-points): 2.5 min on 16 vCPUs (AMD EPYC).", "Together these used 17 vCPU-hours."]}}